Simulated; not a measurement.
{"formula": "Co5PdS8", "space_group": "F-43m", "property": "magnetic ground state among collinear orders", "method": {"name": "r²SCAN", "program": "dft", "known_error": "On metals of V to Ni other than oxides and halides in our tests, it told rightly whether a magnet has a net moment or is an antiferromagnet in 82 of 96, made strong magnets' net moments 14% too large on average, and gave moments to 13 of 22 that have no magnetic order. Its competing phases and elements may have used any of our builds. Put on one zero, their energies agreed within 0.13 meV per atom in nine of ten, but about one magnetic run in fifty ended in another state."}, "notes": ["The moments are spins alone, and a site's is that within a sphere whose radius is about 0.4 of its atom's shortest bond.", "A label such as Co1 counts that element's sites, in the structure's order.", "The polarisation is averaged over about 0.1 eV.", "Moments that are too large can reverse the polarisation's sign, as they do in iron.", "In our tests r²SCAN made most magnetic metals' net moments too large, a few by over half. A weak moment can be several times too large, and even a large one may not be real.", "Without a U, r²SCAN can turn an insulating sulfide or selenide with moments into a metal, as r²SCAN did GaV₄S₈ in our tests, though most such metals had no gap in HSE06 either."], "caution": "Some of these results are doubtful; see the notes after them.", "values": {"magnetic_order": "ferromagnetic", "kind_of_order_is_decided_in_this_method": true, "net_moment_μB_per_formula_unit": 1.04, "magnetisation_T": 0.057, "site_moments_μB": {"Co1": 1.86, "Co2": -0.09, "Pd": -0.22, "S1": -0.04}, "spin_polarisation_at_fermi_level_percent": 62, "list_of_orders": [{"order": "parallel spins", "energy_meV_per_magnetic_atom": 0}, {"order": "spins opposed in 1/4 of the Co1–Co1 pairs at 6.71 Å", "energy_meV_per_magnetic_atom": 50}, {"order": "spins opposed in 2/3 of the Co1–Co1 pairs at 6.71 Å", "energy_meV_per_magnetic_atom": 66}, {"order": "spins opposed in half of the Co1–Co1 pairs at 6.71 Å", "energy_meV_per_magnetic_atom": 69}]}, "structure": {"cell": {"a": 9.485}, "sites": [["Co", "4a", 0, 0, 0], ["Co", "16e", 0.6246, 0.6246, 0.6246], ["Pd", "4c", 0.25, 0.25, 0.25], ["S", "16e", 0.3906, 0.3906, 0.3906], ["S", "16e", 0.8641, 0.8641, 0.8641]], "relaxed_in": "r²SCAN", "starting_structure": "a calculated one from the Alexandria database"}, "ground_state": {"method": "r²SCAN", "program": "dft", "energy_above_hull_meV_per_atom": 27}, "notes_on_the_results": {"notes": ["By their coarse meshes of k-points, the list's energies can be several meV off.", "This is the lowest state found from 24 collinear starts. The list's distances and energies, per magnetic atom, are from rougher runs with fewer k-points, on the structure relaxed from parallel spins. With the full k-points, and relaxed only where that promised a gain, the best other state of short period (spins opposed in 2/3 of the pairs at 6.71 Å) lies 66 meV per magnetic atom higher. An order that turns over less often, as with two layers up and two down, or unevenly, as with one spin in four, lies closer to parallel spins, at +46 meV per magnetic atom with the full k-points, but isn't counted as the best other state. The list leaves out the state without moments, which lies at +564. The atoms that count as magnetic here are 1/5 of the Co.", "The minority spin has a gap of 0.36 eV, with the Fermi level within 0.05 eV of its lower edge."]}}